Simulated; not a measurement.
{"formula": "V6O13", "space_group": "C2/m", "property": "relaxed structure and ground state", "method": {"name": "rVV10", "program": "VASP 6.6.1", "in_general": "The crystal is relaxed with density functional theory in VASP, a plane-wave PAW code, using rVV10, a nonlocal van der Waals functional, with spin. DFT starts from a learned potential's guess (PET-MAD or PET-OMat) where that lies near the starting structure, and from the starting structure too where the guess goes far. A few collinear magnetic orders are tried wherever a moment survives, and the relaxation keeps the starting symmetry unless such an order lowers it. All this is at 0 K, for perfectly ordered crystals, without zero-point energy, spin–orbit coupling or a Hubbard U. VASP gives the energies, forces and stresses, and our own optimiser moves the atoms and the cell, with the stress corrected for the finite cutoff.", "caveats": ["This functional's exchange is a GGA's, which makes a magnetic insulator's gap far too narrow, or closes it. In our test rev-vdW-DF2 gave NiCl₂ 1.0 eV, where HSE06 gave 4.2.", "The ground state's runs didn't search the filling of the open d or f shell, so a state of lower energy, perhaps with a gap, may have been missed."]}, "notes": ["This functional's exchange is a GGA's, which makes a magnetic insulator's gap far too narrow, or closes it. In our test rev-vdW-DF2 gave NiCl₂ 1.0 eV, where HSE06 gave 4.2."], "caution": "Some of these results are doubtful; see the notes after them.", "structure": {"cell": {"a": 11.999, "b": 3.694, "c": 10.25, "beta": 100.76}, "sites": [["V", "4i", 0.0881, 0, 0.638], ["V", "4i", 0.1466, 0, -0.0024], ["V", "4i", 0.2088, 0, 0.3615], ["O", "2a", 0, 0, 0], ["O", "4i", 0.064, 0, 0.408], ["O", "4i", 0.1131, 0, 0.8047], ["O", "4i", 0.1756, 0, 0.197], ["O", "4i", 0.2535, 0, 0.5956], ["O", "4i", 0.3205, 0, 0.999], ["O", "4i", 0.3791, 0, 0.3851]], "relaxed_in": "rVV10", "starting_structure": "a measured one from the Crystallography Open Database", "before_relaxation": {"space_group": "C2/m", "cell": {"a": 11.922, "b": 3.68, "c": 10.138, "beta": 100.87}, "sites": [["V", "4i", 0.0874, 0, 0.6369], ["V", "4i", 0.1482, 0, 0.0004], ["V", "4i", 0.2132, 0, 0.3651], ["O", "2a", 0, 0, 0], ["O", "4i", 0.0626, 0, 0.4086], ["O", "4i", 0.114, 0, 0.8031], ["O", "4i", 0.1782, 0, 0.2006], ["O", "4i", 0.251, 0, 0.5923], ["O", "4i", 0.3212, 0, 0.9948], ["O", "4i", 0.3819, 0, 0.3878]]}}, "values": {"volume_Å3_per_atom": 11.75, "density_g_per_cm3": 3.82, "formation_energy_eV_per_atom": -2.53, "band_gap_eV": 0.0, "magnetic_order": "ferromagnetic", "net_spin_moment_μB_per_formula_unit": 3.99, "largest_atomic_spin_moment_μB": 0.72}, "measured": ["Measured at an unlisted temperature: a = 11.922 Å, b = 3.680 Å, c = 10.138 Å and β = 100.87° (Dernier, Materials Research Bulletin 9, 955, 1974; COD 1542187). The relaxed volume is 2.2% larger. In the measured cell, the relaxed fractional coordinates put every atom within 0.06 Å of its measured place."], "notes_on_the_results": {"notes": ["Relaxed V₆O₁₃: space group C2/m, 19 atoms in the primitive cell, 11.75 Å³ per atom, 3.82 g/cm³", "Neighbours: V1 has 6 O at 1.68 to 2.32 Å [VO₆ octahedron, uneven bonds, angles 75 to 104°]. V2 has 6 O at 1.76 to 2.08 Å [VO₆ octahedron, uneven bonds, angles 78 to 102°]. V3 has 6 O (1 at 1.66, 4 at 1.89 to 2.01 and 1 at 2.36 Å) [VO₆ octahedron, uneven bonds, angles 77 to 103°]. O1 has 2 V at 1.76 Å (180° apart). O2 has 3 V (1 at 1.80, 1 at 1.89 and 1 at 2.32 Å, the nearest two 151° apart). O3 and O4 have 2 V (1 at 1.66 to 1.68 and 1 at 1.94 to 2.01 Å) (176 to 178° apart). O5 has 4 V (2 at 1.93, 1 at 2.11 and 1 at 2.36 Å). O6 and O7 have 3 V at 1.89 to 2.08 Å. The shortest V–V distance is 3.06 Å.", "Formation energy: −2.530 eV per atom, from bcc V (space group Im-3m) and O₂ molecules.", "Magnetism: undecided, since the lowest states are too close to rank with confidence. One has opposed spins and no net moment, and the results here are for another, which is ferromagnetic, with a net moment of 3.99 μB per formula unit (μ₀M = 0.209 T). The pairs that O bridges at over 140° are V–O–V at 3.53 to 3.69 Å (146 to 180°). The moments within atomic spheres, whose radii are about 0.4 of each atom's shortest bond and so grow with it, are V1 0.38, V2 0.72, V3 0.47, O1 −0.10, O2 −0.05, O3 −0.05, O4 −0.05, O6 −0.05 μB.", "This is the lowest state found from 45 collinear starts. On the structure relaxed from parallel spins, rougher runs with fewer k-points give the states these energies in meV per V, by the share of pairs that are opposed: all of V1–V3 at 3.06 Å, none of V1–V1 at 3.20 Å, none of V1–V2 at 3.60 Å and none of V2–V3 at 3.65 Å, −29; all of V1–V3 at 3.06 Å, all of V1–V1 at 3.20 Å, none of V1–V2 at 3.60 Å and none of V2–V3 at 3.65 Å, −29; parallel, −28; no moments, 0. With each relaxed and with the full k-points, the best other state (none of V1–V3 at 3.06 Å, all of V1–V1 at 3.20 Å, none of V1–V2 at 3.60 Å and none of V2–V3 at 3.65 Å) lies 0.8 meV per V higher. The list leaves out further states, from −27 up.", "Band gap (rVV10): none, so it is a metal. The density of states at the Fermi level, averaged over about 0.1 eV, is 0.36 per eV per atom. Its spin polarisation is 92%, in favour of the majority spin. It is on the verge of being a half-metal, and isn't counted as one: the minority spin has a gap of 1.93 eV, with the Fermi level within 0.05 eV of its upper edge."]}, "run_times": {"this_calculation": ["VASP, rVV10 single point, 55 runs: from 69 s (19 atoms, 80 k-points, light settings) to 86 min (38 atoms, 144 k-points, spin-polarised) on 32 vCPUs, summing to 8.2 h.", "The learned potential PET-OMat, finite-difference Hessian to precondition DFT's relaxation, 10 runs: from 8 s (19 atoms) to 15 s (38 atoms) on 4 vCPUs, summing to 2.0 min.", "VASP, rVV10 relaxation, 11 runs (spin-polarised): from 17 min (19 atoms, 240 k-points, 4 steps) to 5.0 h (38 atoms, 54 k-points, 7 steps) on 32 vCPUs, summing to 17 h.", "VASP, rVV10 single point with band energies (19 atoms, 240 k-points, bands at 213 k-points, spin-polarised): 22 min on 32 vCPUs (AMD EPYC).", "Together these used 826 vCPU-hours."]}}